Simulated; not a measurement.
{"formula": "PbCr5S8", "space_group": "C2/m", "property": "band gap", "method": {"name": "HSE06, without phonons or spin–orbit coupling", "program": "dft", "known_error": "In our tests HSE06 left no gap in two magnets that are measured to have one of about 1 eV or more."}, "notes": ["The calculation keeps the crystal's symmetry, so it could miss a gap that needs orbitals or charges to order, or atoms to pair.", "The remaining notes are on the crystal's structure and ground state.", "Without a U, r²SCAN can turn an insulating sulfide or selenide with moments into a metal, as r²SCAN did GaV₄S₈ in our tests, though most such metals had no gap in HSE06 either.", "r²SCAN can give a metal moments that are too large, or that the real one lacks, and can choose the wrong order.", "r²SCAN's large moments on Cr made several metals' volumes over 5% too large in our tests."], "caution": "The crystal's structure or ground state is in some doubt; see the notes after the results.", "values": {"band_gap_eV": 0.0}, "structure": {"cell": {"a": 17.903, "b": 3.469, "c": 8.793, "beta": 105.27}, "sites": [["Pb", "2a", 0, 0, 0], ["Cr", "2c", 0, 0, 0.5], ["Cr", "4i", 0.2954, 0, 0.1678], ["Cr", "4i", 0.3387, 0, 0.5176], ["S", "4i", 0.0877, 0, 0.3356], ["S", "4i", 0.1707, 0, 0.9841], ["S", "4i", 0.2396, 0, 0.6591], ["S", "4i", 0.4238, 0, 0.3503]], "relaxed_in": "r²SCAN", "starting_structure": "a guess, made by putting other elements into another crystal's structure, and relaxing or resizing it with learned potentials"}, "ground_state": {"method": "r²SCAN", "program": "dft", "energy_above_hull_meV_per_atom": 0, "band_gap_eV": 0.0, "band_gap_with_spin_orbit_eV": 0.0, "magnetic_order": "antiferromagnetic", "kind_of_order_is_decided_in_this_method": false}, "notes_on_the_results": {"notes": ["The remaining notes are on the crystal's structure and ground state.", "The magnetic order is undecided, since the lowest states are too close to rank with confidence."]}, "run_times": {"this_property": ["HSE06 single point with band energies, 2 runs (28 atoms, 48 k-points, bands at 9 k-points, spin-polarised): 1.7 to 3.0 min each on 32 vCPUs (Intel Xeon).", "PBEsol+U single point, 6 runs (28 atoms, 12 k-points, spin-polarised): 26 to 42 s each on 4 vCPUs (Intel Xeon), summing to 3.4 min.", "PBEsol+U search for the lowest filling of the orbitals (28 atoms, 12 k-points, spin-polarised, light settings): 7.0 min on 4 vCPUs (Intel Xeon).", "Together these used 3.2 vCPU-hours."]}}